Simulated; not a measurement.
{"material": "Zr on In₂AsP(110)", "family": "semiconductors under one contact", "design": {"semiconductor": "In2AsP", "face": "(110)", "contact": "Zr"}, "name": "Zr on In₂AsP(110)", "semiconductor": "In2AsP", "semiconductor_face": "(110)", "contact": "Zr", "contact_structure": "hcp", "contact_space_group": "P6_3/mmc", "spin": "none, so any magnetic order is left out", "terminating_element": null, "segregated_element": null, "method": "Periodic cells of alternating semiconductor and contact, each with two interfaces and its own orientation of the contact, which takes the strain. The learned potential PET-MAD chose each cell's endings and arrangement. Our DFT code then relaxed all but the semiconductor's middle in r²SCAN (PAW, 480 eV). A barrier joins r²SCAN's Fermi level to the bulk's HSE06 band edges through the electrostatic potential in that middle, with spin–orbit coupling in the valence edge. It and the interface energy are means of the cell's two interfaces. The interface energy is against the bulk semiconductor and the strained contact, whose strain energy is the learned potential's, at the chemical potentials given, which are in the middle of any range that is left free, and against the pure element for any added atoms. That with no reservoir has each cell at the potentials that favour it least, of those that the two crystals allow with the difference between the two mixed elements held as given. A relaxation has settled once its forces are under 0.12 eV/Å and the next step promises under 0.03 eV, or once they are under 0.35 eV/Å and two steps have gained under 0.03 eV.", "check_against_measurements": {"summary": "The calculated electron barriers were compared with 84 published values, for cleanly laid metals and a few silicides on 16 semiconductors, and their difference between two semiconductors under one contact was 0.42 eV off (root mean square), or 0.38 eV without two partly finished cases. Diamond, SiC, GaN and ZnO were then set aside, as their barriers had been 0.6 to 1.2 eV off in separate checks of changing the contact, and on the other eleven it was 0.30 eV off, against 0.58 eV for predicting none, with barriers that were 0.16 eV too low on average, and nearly 0.4 eV on ZnS, ZnTe and CdTe. The difference between two contacts on one III–V crystal was worse than predicting none, and so was that between two nitrides or other such compounds on Si or Ge. On Ge, counting a later comparison, six of the seven contacts that were calculated under 0.35 eV measure 0.49 to 0.60. The ordered alloys, InAs, GaSb, AlSb, AlP, BP, BAs, BeTe, CdSe, the polar faces of CdS, compound contacts on any of these but Si and Ge, hole barriers, interface energies and the effect of changing the face are unchecked.", "properties": {"electron barrier": {"bar": "missed, with an error in a change of 0.42 eV, against a bar of 0.40 and 1.50 for predicting no change, once two partly finished cases are counted", "least_change_taken_as_resolved": "0.45 eV"}}, "failed": {"a barrier's change between two contacts on one III–V crystal": "an error in a change of 0.22 eV, against a bar of 0.40 and 0.17 for predicting no change", "a barrier's change between two nitrides or other such compounds on Si or Ge": "an error in a change of 0.36 eV, against a bar of 0.40 and 0.26 for predicting no change"}}, "notes": ["arsenic's chemical potential is against its layers as r²SCAN relaxed them, which lie much further apart than in grey arsenic", "every interface is clean and at 0 K; the search lets the outer 3 to 4 Å of each crystal mix, which for a reactive metal can take up most or all of the contact, as that may be only 11 Å thick", "the search is short and can miss the lowest arrangement, and the barriers have no image lowering or band bending", "the k-mesh is shifted to leave out the zone's centre, so states at a band's very edge aren't sampled; a negative barrier means that the Fermi level lies in the band, and its size is rough", "VASP supplied the band edges' small steps from the k-mesh to the true extrema, and the spin–orbit shift", "the two mixed elements' chemical potentials differ as the energies of formation of InAs and InP do, or as nearly as the contact allows", "In₂AsP is an ordered crystal, which stands for the alloy with equal parts"], "caution": "Some of these results are doubtful; see the notes after them.", "electron_barrier_eV": -0.01, "hole_barrier_eV": 0.76, "hse06_band_gap_eV": 0.75, "interface_energy_J_per_m2": -2.33, "interface_energy_with_no_reservoir_J_per_m2": -2.1, "values_are": "means over the cells", "cells_without_a_result": 0, "barrier_standard_error_eV": 0.1, "barrier_standard_error_is": "from these cells' scatter", "chemical_potentials_against_the_elements_eV": {"In": -0.37, "As": -0.39, "P": -0.37, "Zr": 0.0}, "cells": [{"contact_face": "(10-11)", "contact_strains_percent": [5.3, -4.6], "area_angstrom2": 76.5, "formula": "As19In36P22Zr42", "electron_barrier_eV": 0.07, "hole_barrier_eV": 0.68, "interface_energy_J_per_m2": -2.47, "rough_electron_barriers_at_the_semiconductors_upper_and_lower_faces_from_the_field_in_its_middle_eV": [0.18, -0.03], "k_mesh": [4, 4, 1], "largest_force_eV_per_angstrom": 0.087, "relaxation_settled": true, "thickest_mixed_layer_angstrom": 4.9, "contact_atoms": 42, "contact_atoms_over_3.6_angstrom_from_the_semiconductors": 6, "structure_from_the_learned_potential": {"lattice_angstrom": [[4.248, 6.001, 0.0], [-8.496, 6.001, 0.0], [0.031, -0.696, 37.955]], "species": ["Zr", "Zr", "Zr", "Zr", "Zr", "Zr", "Zr", "Zr", "P", "P", "P", "P", "In", "In", "Zr", "Zr", "Zr", "Zr", "Zr", "In", "As", "As", "As", "In", "In", "In", "In", "P", "In", "P", "In", "P", "As", "As", "As", "In", "In", "In", "In", "P", "In", "P", "In", "P", "As", "As", "As", "In", "In", "In", "In", "P", "In", "P", "In", "P", "As", "As", "As", "In", "In", "In", "In", "P", "In", "P", "In", "P", "As", "In", "As", "In", "In", "As", "In", "P", "In", "P", "In", "In", "In", "In", "Zr", "Zr", "Zr", "P", "Zr", "As", "Zr", "Zr", "As", "Zr", "P", "P", "Zr", "Zr", "Zr", "Zr", "Zr", "Zr", "P", "As", "As", "Zr", "Zr", "Zr", "Zr", "Zr", "Zr", "Zr", "Zr", "Zr", "Zr", "Zr", "Zr", "Zr", "Zr", "Zr", "Zr"], "cartesian_positions_angstrom": [[3.045, 4.984, -15.389], [-0.602, 5.376, -14.894], [-6.894, 5.096, -15.032], [-3.229, 8.243, -14.714], [-0.551, 1.951, -15.134], [-3.937, 5.356, -14.469], [-6.085, 7.685, -14.142], [-0.112, 8.36, -14.76], [1.295, 3.947, -13.948], [-2.175, 3.438, -13.794], [-1.571, 9.778, -13.051], [0.09, 0.36, -13.175], [-1.2, 6.998, -12.24], [-3.991, 7.124, -11.884], [1.708, 6.529, -12.821], [3.518, 3.991, -12.238], [-0.107, 2.929, -12.099], [-3.625, 3.66, -11.643], [-6.55, 5.689, -11.457], [-1.217, 4.856, -9.904], [1.526, 4.931, -10.599], [-4.369, 5.338, -9.784], [-3.841, 10.248, -9.752], [-6.749, 8.3, -9.792], [-1.935, 1.771, -9.917], [-1.604, 8.719, -9.632], [-4.207, 11.851, -7.55], [-2.039, 7.564, -7.372], [-0.082, 5.892, -7.508], [-2.133, 1.278, -7.431], [-4.226, 6.231, -7.31], [-6.442, 7.523, -7.4], [-4.248, 4.501, -5.309], [-4.248, 10.502, -5.309], [0.0, 4.501, -5.309], [-2.124, 8.954, -5.309], [-6.372, 8.954, -5.309], [-2.124, 2.953, -5.309], [-4.248, 6.048, -3.186], [-2.124, 7.501, -3.186], [0.0, 0.047, -3.186], [-6.372, 7.501, -3.186], [0.0, 6.048, -3.186], [-2.124, 1.5, -3.186], [-4.248, 4.501, -1.062], [-4.248, 10.502, -1.062], [0.0, 4.501, -1.062], [-2.124, 8.954, -1.062], [-6.372, 8.954, -1.062], [-2.124, 2.953, -1.062], [-4.248, 6.048, 1.062], [-2.124, 7.501, 1.062], [0.0, 0.047, 1.062], [-6.372, 7.501, 1.062], [0.0, 6.048, 1.062], [-2.124, 1.5, 1.062], [-4.248, 4.501, 3.186], [-4.248, 10.502, 3.186], [0.0, 4.501, 3.186], [-2.124, 8.954, 3.186], [-6.372, 8.954, 3.186], [-2.124, 2.953, 3.186], [-4.248, 6.048, 5.309], [-2.124, 7.501, 5.309], [0.0, 0.047, 5.309], [-6.372, 7.501, 5.309], [0.0, 6.048, 5.309], [-2.124, 1.5, 5.309], [0.039, 4.346, 7.276], [-2.207, 3.014, 7.328], [-4.215, 10.561, 7.459], [-2.118, 8.926, 7.466], [-6.27, 8.85, 7.508], [-4.315, 4.589, 7.605], [-0.032, 5.906, 9.318], [2.0, 7.406, 9.294], [-4.256, 12.001, 9.713], [-2.278, 7.402, 9.735], [-4.588, 5.691, 10.126], [-5.196, 8.62, 10.223], [-2.862, 3.262, 10.886], [0.637, 3.741, 11.284], [-2.16, 9.138, 11.712], [-1.554, 5.898, 11.886], [-7.079, 6.819, 12.127], [3.228, 6.283, 12.782], [-4.83, 9.729, 13.137], [-0.046, 7.879, 13.205], [-4.14, 4.6, 13.322], [-1.295, 2.791, 13.409], [-3.402, 7.248, 13.337], [1.085, 5.506, 13.842], [1.334, 2.773, 13.895], [-6.749, 4.946, 13.724], [-5.496, 6.959, 15.098], [4.014, 6.078, 15.428], [-2.07, 8.927, 15.198], [-1.861, 5.687, 15.482], [-3.077, 2.46, 15.72], [0.096, 3.214, 16.13], [-4.325, 4.818, 16.119], [-4.52, 9.405, 16.291], [1.114, 5.815, 16.557], [-0.67, 7.526, 18.093], [-3.685, 7.156, 17.71], [2.74, 7.524, 18.375], [-6.781, 7.557, 18.05], [-0.308, 4.504, 18.783], [-3.21, 4.132, 18.401], [2.768, 4.413, 18.48], [-2.226, 10.51, 17.888], [-2.099, 6.161, 20.689], [-5.216, 6.2, 20.768], [1.212, 6.146, 20.813], [4.582, 5.863, 20.293], [-2.154, 3.1, 21.171], [-0.857, 9.158, 20.624], [1.173, 2.829, 20.858], [-3.826, 8.774, 20.346]]}, "structure_relaxed_in_r2scan": {"lattice_angstrom": [[4.248, 6.001, 0.0], [-8.496, 6.001, 0.0], [0.074, -0.674, 37.95]], "species": ["Zr", "Zr", "Zr", "Zr", "Zr", "Zr", "Zr", "Zr", "P", "P", "P", "P", "In", "In", "Zr", "Zr", "Zr", "Zr", "Zr", "In", "As", "As", "As", "In", "In", "In", "In", "P", "In", "P", "In", "P", "As", "As", "As", "In", "In", "In", "In", "P", "In", "P", "In", "P", "As", "As", "As", "In", "In", "In", "In", "P", "In", "P", "In", "P", "As", "As", "As", "In", "In", "In", "In", "P", "In", "P", "In", "P", "As", "In", "As", "In", "In", "As", "In", "P", "In", "P", "In", "In", "In", "In", "Zr", "Zr", "Zr", "P", "Zr", "As", "Zr", "Zr", "As", "Zr", "P", "P", "Zr", "Zr", "Zr", "Zr", "Zr", "Zr", "P", "As", "As", "Zr", "Zr", "Zr", "Zr", "Zr", "Zr", "Zr", "Zr", "Zr", "Zr", "Zr", "Zr", "Zr", "Zr", "Zr", "Zr"], "cartesian_positions_angstrom": [[3.089, 4.956, -15.437], [-0.631, 5.387, -14.929], [-6.932, 5.176, -15.029], [-3.248, 8.259, -14.664], [-0.59, 1.905, -15.124], [-3.952, 5.365, -14.398], [-6.109, 7.682, -14.004], [-0.125, 8.369, -14.789], [1.262, 3.942, -14.025], [-2.169, 3.436, -13.753], [-1.586, 9.777, -13.085], [0.111, 0.416, -13.102], [-1.2, 6.964, -12.243], [-3.99, 7.128, -11.871], [1.707, 6.575, -12.936], [3.487, 4.023, -12.265], [-0.126, 3.047, -12.07], [-3.635, 3.668, -11.637], [-6.542, 5.643, -11.412], [-1.26, 4.766, -9.8], [1.46, 4.967, -10.708], [-4.378, 5.363, -9.761], [-3.872, 10.158, -9.743], [-6.621, 8.336, -9.836], [-2.025, 1.723, -9.974], [-1.576, 8.695, -9.662], [-4.199, 11.838, -7.569], [-2.026, 7.572, -7.367], [-0.087, 5.892, -7.51], [-2.124, 1.274, -7.467], [-4.222, 6.269, -7.288], [-6.448, 7.523, -7.405], [-4.248, 4.501, -5.309], [-4.248, 10.502, -5.309], [0.0, 4.501, -5.309], [-2.124, 8.954, -5.309], [-6.372, 8.954, -5.309], [-2.124, 2.953, -5.309], [-4.248, 6.048, -3.186], [-2.124, 7.501, -3.186], [0.0, 0.047, -3.186], [-6.372, 7.501, -3.186], [0.0, 6.048, -3.186], [-2.124, 1.5, -3.186], [-4.248, 4.501, -1.062], [-4.248, 10.502, -1.062], [0.0, 4.501, -1.062], [-2.124, 8.954, -1.062], [-6.372, 8.954, -1.062], [-2.124, 2.953, -1.062], [-4.248, 6.048, 1.062], [-2.124, 7.501, 1.062], [0.0, 0.047, 1.062], [-6.372, 7.501, 1.062], [0.0, 6.048, 1.062], [-2.124, 1.5, 1.062], [-4.248, 4.501, 3.186], [-4.248, 10.502, 3.186], [0.0, 4.501, 3.186], [-2.124, 8.954, 3.186], [-6.372, 8.954, 3.186], [-2.124, 2.953, 3.186], [-4.248, 6.048, 5.309], [-2.124, 7.501, 5.309], [0.0, 0.047, 5.309], [-6.372, 7.501, 5.309], [0.0, 6.048, 5.309], [-2.124, 1.5, 5.309], [0.039, 4.345, 7.273], [-2.223, 3.025, 7.331], [-4.236, 10.547, 7.443], [-2.121, 8.938, 7.469], [-6.268, 8.805, 7.551], [-4.321, 4.614, 7.625], [-0.012, 5.923, 9.312], [2.004, 7.439, 9.312], [-4.235, 12.001, 9.681], [-2.261, 7.4, 9.756], [-4.601, 5.705, 10.188], [-5.326, 8.587, 10.262], [-2.901, 3.263, 10.912], [0.562, 3.754, 11.262], [-2.164, 9.107, 11.703], [-1.561, 5.902, 11.905], [-7.136, 6.797, 12.144], [3.185, 6.244, 12.802], [-4.86, 9.7, 13.091], [-0.12, 7.863, 13.299], [-4.168, 4.591, 13.313], [-1.31, 2.738, 13.4], [-3.409, 7.247, 13.38], [1.032, 5.467, 13.821], [1.327, 2.783, 13.842], [-6.784, 4.921, 13.741], [-5.542, 6.91, 15.112], [3.976, 6.002, 15.492], [-2.134, 8.922, 15.238], [-1.78, 5.699, 15.4], [-3.097, 2.425, 15.71], [0.255, 3.196, 16.123], [-4.262, 4.822, 16.084], [-4.635, 9.299, 16.344], [1.109, 5.821, 16.575], [-0.679, 7.58, 18.094], [-3.651, 7.114, 17.734], [2.735, 7.503, 18.371], [-6.745, 7.537, 18.066], [-0.282, 4.466, 18.823], [-3.114, 4.153, 18.392], [2.739, 4.383, 18.559], [-2.199, 10.516, 17.844], [-2.062, 6.23, 20.671], [-5.188, 6.287, 20.805], [1.203, 6.148, 20.828], [4.592, 5.92, 20.265], [-2.109, 3.086, 21.12], [-0.786, 9.252, 20.578], [1.186, 2.811, 20.975], [-3.738, 8.835, 20.339]]}}, {"contact_face": "(10-10)", "contact_strains_percent": [6.9, -4.9], "area_angstrom2": 51.0, "formula": "As15In25P16Zr28", "electron_barrier_eV": -0.21, "hole_barrier_eV": 0.96, "interface_energy_J_per_m2": -2.46, "rough_electron_barriers_at_the_semiconductors_upper_and_lower_faces_from_the_field_in_its_middle_eV": [-0.35, -0.07], "k_mesh": [4, 4, 1], "largest_force_eV_per_angstrom": 0.087, "relaxation_settled": true, "thickest_mixed_layer_angstrom": 4.6, "contact_atoms": 28, "contact_atoms_over_3.6_angstrom_from_the_semiconductors": 4, "structure_from_the_learned_potential": {"lattice_angstrom": [[0.0, 6.001, 0.0], [-8.496, 0.0, 0.0], [-2.759, 3.59, 40.086]], "species": ["Zr", "Zr", "Zr", "In", "Zr", "Zr", "As", "Zr", "As", "Zr", "As", "Zr", "Zr", "P", "Zr", "P", "In", "In", "As", "As", "In", "P", "In", "P", "In", "As", "As", "In", "In", "In", "P", "In", "P", "As", "As", "In", "In", "In", "P", "In", "P", "As", "As", "In", "In", "In", "P", "In", "P", "In", "In", "As", "As", "P", "In", "In", "P", "In", "In", "In", "Zr", "As", "As", "Zr", "Zr", "Zr", "Zr", "P", "Zr", "P", "P", "P", "Zr", "Zr", "Zr", "Zr", "Zr", "Zr", "Zr", "Zr", "Zr", "Zr", "Zr", "Zr"], "cartesian_positions_angstrom": [[-2.578, 5.126, -17.145], [-5.186, 3.187, -17.294], [-8.238, 0.868, -16.604], [-5.397, 0.274, -16.749], [-8.146, 3.855, -16.526], [-2.636, 2.058, -15.932], [-4.022, 4.109, -14.824], [-1.582, 5.424, -14.336], [-0.508, 2.188, -14.227], [-6.122, 2.421, -14.297], [-7.2, 5.169, -14.077], [-2.899, 2.475, -12.742], [-4.832, 5.332, -12.388], [-2.305, 5.054, -11.968], [-0.051, 3.735, -11.941], [-5.4, 1.946, -11.862], [-8.297, 0.72, -11.353], [-2.212, 2.833, -9.718], [-4.228, 4.656, -9.69], [-8.422, 4.387, -9.39], [-6.167, 2.953, -9.421], [-2.15, 1.535, -7.472], [-4.227, 0.022, -7.447], [-6.356, 1.45, -7.398], [-0.039, 0.108, -7.375], [-4.248, 4.501, -5.309], [-8.496, 4.501, -5.309], [-6.372, 2.953, -5.309], [-2.124, 2.953, -5.309], [-4.248, 0.047, -3.186], [-6.372, 1.5, -3.186], [-8.496, 0.047, -3.186], [-2.124, 1.5, -3.186], [-4.248, 4.501, -1.062], [-8.496, 4.501, -1.062], [-6.372, 2.953, -1.062], [-2.124, 2.953, -1.062], [-4.248, 0.047, 1.062], [-6.372, 1.5, 1.062], [-8.496, 0.047, 1.062], [-2.124, 1.5, 1.062], [-4.248, 4.501, 3.186], [-8.496, 4.501, 3.186], [-6.372, 2.953, 3.186], [-2.124, 2.953, 3.186], [-4.248, 0.047, 5.309], [-6.372, 1.5, 5.309], [-8.496, 0.047, 5.309], [-2.124, 1.5, 5.309], [-2.126, 2.97, 7.377], [-6.348, 2.949, 7.417], [-4.262, 4.502, 7.443], [-8.476, 4.489, 7.486], [-2.219, 1.381, 9.366], [-8.473, 0.125, 9.549], [-4.322, 5.877, 9.654], [-6.431, 1.709, 9.686], [-2.154, 2.935, 11.359], [-7.841, 3.018, 11.725], [-4.442, 4.338, 12.237], [-5.472, 1.224, 12.203], [-7.766, 5.862, 12.305], [-2.924, 0.651, 12.706], [-1.305, 4.943, 13.74], [-6.62, 4.126, 14.255], [-7.743, 1.155, 14.791], [-2.777, 2.402, 14.724], [-5.312, 1.975, 14.617], [-4.1, 5.713, 15.268], [-0.372, 3.342, 15.508], [-1.541, 0.356, 16.004], [-6.453, -0.443, 16.461], [-2.148, 4.172, 17.383], [-5.289, 2.181, 17.124], [-8.226, 6.559, 18.061], [-7.763, 3.583, 17.886], [-4.906, 5.143, 18.506], [-2.762, 1.25, 18.21], [-6.257, 1.69, 20.048], [-3.594, 3.233, 20.601], [-1.413, 5.472, 20.438], [-0.766, 2.487, 20.615], [-6.802, 4.63, 20.747], [-4.162, 0.201, 21.402]]}, "structure_relaxed_in_r2scan": {"lattice_angstrom": [[0.0, 6.001, 0.0], [-8.496, 0.0, 0.0], [-2.769, 3.643, 40.09]], "species": ["Zr", "Zr", "Zr", "In", "Zr", "Zr", "As", "Zr", "As", "Zr", "As", "Zr", "Zr", "P", "Zr", "P", "In", "In", "As", "As", "In", "P", "In", "P", "In", "As", "As", "In", "In", "In", "P", "In", "P", "As", "As", "In", "In", "In", "P", "In", "P", "As", "As", "In", "In", "In", "P", "In", "P", "In", "In", "As", "As", "P", "In", "In", "P", "In", "In", "In", "Zr", "As", "As", "Zr", "Zr", "Zr", "Zr", "P", "Zr", "P", "P", "P", "Zr", "Zr", "Zr", "Zr", "Zr", "Zr", "Zr", "Zr", "Zr", "Zr", "Zr", "Zr"], "cartesian_positions_angstrom": [[-2.631, 4.94, -17.242], [-5.23, 3.086, -17.141], [-8.137, 0.74, -16.727], [-5.276, 0.167, -16.591], [-8.098, 3.76, -16.596], [-2.56, 1.842, -15.908], [-3.879, 3.926, -14.812], [-1.361, 5.239, -14.402], [-0.405, 2.118, -14.322], [-6.016, 2.251, -14.246], [-7.069, 5.102, -14.047], [-2.77, 2.296, -12.732], [-4.747, 5.271, -12.423], [-2.234, 4.909, -12.088], [0.044, 3.479, -11.983], [-5.283, 1.883, -11.801], [-8.449, 0.582, -11.299], [-2.263, 2.879, -9.736], [-4.277, 4.675, -9.67], [-8.41, 4.457, -9.464], [-6.179, 2.92, -9.481], [-2.146, 1.551, -7.468], [-4.242, 0.044, -7.456], [-6.379, 1.473, -7.39], [-0.042, 0.103, -7.379], [-4.248, 4.501, -5.309], [-8.496, 4.501, -5.309], [-6.372, 2.953, -5.309], [-2.124, 2.953, -5.309], [-4.248, 0.047, -3.186], [-6.372, 1.5, -3.186], [-8.496, 0.047, -3.186], [-2.124, 1.5, -3.186], [-4.248, 4.501, -1.062], [-8.496, 4.501, -1.062], [-6.372, 2.953, -1.062], [-2.124, 2.953, -1.062], [-4.248, 0.047, 1.062], [-6.372, 1.5, 1.062], [-8.496, 0.047, 1.062], [-2.124, 1.5, 1.062], [-4.248, 4.501, 3.186], [-8.496, 4.501, 3.186], [-6.372, 2.953, 3.186], [-2.124, 2.953, 3.186], [-4.248, 0.047, 5.309], [-6.372, 1.5, 5.309], [-8.496, 0.047, 5.309], [-2.124, 1.5, 5.309], [-2.117, 2.962, 7.393], [-6.346, 2.966, 7.428], [-4.249, 4.51, 7.44], [-8.476, 4.502, 7.482], [-2.224, 1.35, 9.36], [-8.463, 0.165, 9.539], [-4.318, 5.797, 9.73], [-6.485, 1.776, 9.712], [-2.107, 2.887, 11.367], [-7.762, 2.946, 11.776], [-4.386, 4.223, 12.336], [-5.428, 1.117, 12.217], [-7.713, 5.752, 12.288], [-2.837, 0.554, 12.682], [-1.273, 4.771, 13.738], [-6.615, 4.024, 14.308], [-7.752, 1.054, 14.747], [-2.747, 2.312, 14.705], [-5.313, 1.881, 14.602], [-4.098, 5.672, 15.212], [-0.349, 3.234, 15.607], [-1.536, 0.271, 15.956], [-6.417, -0.506, 16.469], [-2.21, 4.118, 17.346], [-5.255, 2.277, 17.049], [-8.188, 6.606, 17.986], [-7.809, 3.637, 18.025], [-4.931, 5.201, 18.565], [-2.742, 1.227, 18.171], [-6.242, 1.841, 19.94], [-3.564, 3.214, 20.592], [-1.418, 5.479, 20.326], [-0.67, 2.534, 20.759], [-6.876, 4.835, 20.795], [-4.129, 0.186, 21.417]]}}, {"contact_face": "(10-11)", "contact_strains_percent": [5.3, -4.7], "area_angstrom2": 76.5, "formula": "As19In37P24Zr48", "electron_barrier_eV": 0.25, "hole_barrier_eV": 0.5, "interface_energy_J_per_m2": -2.37, "k_mesh": [4, 4, 1], "largest_force_eV_per_angstrom": 0.114, "relaxation_settled": true, "thickest_mixed_layer_angstrom": 3.5, "contact_atoms": 48, "contact_atoms_over_3.6_angstrom_from_the_semiconductors": 16, "structure_from_the_learned_potential": {"lattice_angstrom": [[4.248, 6.001, 0.0], [-8.496, 6.001, 0.0], [-4.783, 1.715, 41.225]], "species": ["Zr", "Zr", "Zr", "Zr", "Zr", "Zr", "Zr", "Zr", "P", "P", "P", "P", "Zr", "Zr", "As", "Zr", "Zr", "Zr", "Zr", "P", "Zr", "Zr", "In", "As", "In", "In", "In", "In", "As", "In", "In", "P", "P", "P", "In", "As", "As", "As", "In", "In", "In", "In", "P", "In", "P", "In", "P", "As", "As", "As", "In", "In", "In", "In", "P", "In", "P", "In", "P", "As", "As", "As", "In", "In", "In", "In", "P", "In", "P", "In", "P", "In", "As", "In", "In", "As", "As", "P", "In", "P", "P", "In", "In", "In", "In", "In", "Zr", "In", "In", "P", "Zr", "P", "As", "Zr", "Zr", "Zr", "Zr", "Zr", "Zr", "As", "As", "P", "As", "P", "Zr", "Zr", "Zr", "Zr", "Zr", "Zr", "Zr", "Zr", "Zr", "Zr", "Zr", "Zr", "Zr", "Zr", "Zr", "Zr", "Zr", "Zr", "Zr", "Zr", "Zr", "Zr", "Zr", "Zr"], "cartesian_positions_angstrom": [[0.114, 9.044, -16.733], [1.455, 6.105, -15.866], [-5.075, 5.92, -16.533], [2.402, 2.757, -15.771], [4.565, 6.324, -16.053], [-1.925, 5.949, -15.611], [-1.671, 2.822, -14.913], [-2.778, 9.177, -15.524], [-0.31, 7.852, -14.461], [-4.139, 7.134, -14.45], [0.556, 2.011, -13.955], [3.478, 4.647, -14.448], [0.743, 4.646, -13.578], [-4.551, 4.545, -13.797], [-1.94, 4.603, -12.853], [-5.937, 7.331, -12.527], [3.114, 6.333, -12.547], [-2.231, 7.275, -12.711], [0.883, 8.361, -12.13], [2.586, 3.745, -11.552], [-3.4, 10.097, -12.292], [-0.084, 2.942, -11.39], [0.047, 6.012, -10.841], [0.823, 0.342, -10.664], [-4.662, 5.179, -10.587], [-1.864, 8.439, -9.964], [-2.482, 2.672, -9.418], [-5.879, 9.595, -8.891], [-0.142, 4.164, -8.991], [-4.296, 11.886, -7.675], [-4.3, 5.925, -7.657], [-2.223, 7.571, -7.528], [-6.378, 7.465, -7.426], [2.082, 7.399, -7.3], [-0.14, 6.172, -7.242], [-4.248, 4.501, -5.309], [-4.248, 10.502, -5.309], [0.0, 4.501, -5.309], [-2.124, 8.954, -5.309], [-6.372, 8.954, -5.309], [-2.124, 2.953, -5.309], [-4.248, 6.048, -3.186], [-2.124, 7.501, -3.186], [0.0, 0.047, -3.186], [-6.372, 7.501, -3.186], [0.0, 6.048, -3.186], [-2.124, 1.5, -3.186], [-4.248, 4.501, -1.062], [-4.248, 10.502, -1.062], [0.0, 4.501, -1.062], [-2.124, 8.954, -1.062], [-6.372, 8.954, -1.062], [-2.124, 2.953, -1.062], [-4.248, 6.048, 1.062], [-2.124, 7.501, 1.062], [0.0, 0.047, 1.062], [-6.372, 7.501, 1.062], [0.0, 6.048, 1.062], [-2.124, 1.5, 1.062], [-4.248, 4.501, 3.186], [-4.248, 10.502, 3.186], [0.0, 4.501, 3.186], [-2.124, 8.954, 3.186], [-6.372, 8.954, 3.186], [-2.124, 2.953, 3.186], [-4.248, 6.048, 5.309], [-2.124, 7.501, 5.309], [0.0, 0.047, 5.309], [-6.372, 7.501, 5.309], [0.0, 6.048, 5.309], [-2.124, 1.5, 5.309], [-2.082, 8.946, 7.356], [-0.017, 4.514, 7.436], [-2.151, 2.988, 7.455], [-6.363, 9.008, 7.374], [-4.201, 10.502, 7.435], [-4.27, 4.579, 7.568], [-2.206, 7.376, 9.386], [0.01, 5.912, 9.664], [-6.406, 7.699, 9.575], [-2.101, 1.391, 9.502], [4.337, 6.036, 9.567], [-4.408, 5.995, 9.924], [-6.357, 3.473, 10.808], [1.086, 3.363, 11.28], [-2.018, 1.352, 12.095], [-0.262, 5.588, 12.826], [-7.723, 5.729, 12.506], [-3.986, 6.952, 12.794], [-2.067, 3.872, 12.84], [-4.57, 4.161, 13.004], [-1.443, 7.842, 12.965], [-5.735, 8.772, 14.11], [0.135, 2.766, 14.123], [-3.144, 9.37, 14.456], [2.642, 5.502, 14.454], [-0.308, 7.583, 15.286], [-6.355, 6.294, 15.215], [-2.395, 4.67, 15.304], [-4.971, 4.136, 15.875], [-1.838, 1.965, 15.814], [0.262, 5.017, 15.609], [-3.059, 7.273, 16.142], [-8.381, 4.98, 16.396], [-5.537, 8.802, 16.929], [2.035, 5.895, 17.578], [-4.484, 5.937, 17.968], [-2.438, 9.315, 17.883], [-3.374, 2.904, 17.96], [-0.217, 3.25, 17.682], [-1.177, 6.217, 17.873], [-7.506, 6.454, 18.3], [-4.909, 2.095, 20.379], [-5.534, 5.186, 20.667], [-6.593, 8.456, 19.995], [0.653, 5.286, 20.157], [-3.589, 7.602, 20.452], [-4.557, 10.631, 20.56], [-1.348, 1.756, 20.327], [-2.375, 4.71, 20.173], [-2.314, 9.309, 22.928], [-7.627, 6.601, 22.513], [0.02, 3.546, 22.742], [-1.761, 6.27, 22.788], [-5.409, 8.54, 22.743], [1.597, 6.0, 22.731], [-3.208, 3.183, 22.645], [-4.784, 5.693, 23.715]]}, "structure_relaxed_in_r2scan": {"lattice_angstrom": [[4.248, 6.001, 0.0], [-8.496, 6.001, 0.0], [-4.687, 1.727, 41.176]], "species": ["Zr", "Zr", "Zr", "Zr", "Zr", "Zr", "Zr", "Zr", "P", "P", "P", "P", "Zr", "Zr", "As", "Zr", "Zr", "Zr", "Zr", "P", "Zr", "Zr", "In", "As", "In", "In", "In", "In", "As", "In", "In", "P", "P", "P", "In", "As", "As", "As", "In", "In", "In", "In", "P", "In", "P", "In", "P", "As", "As", "As", "In", "In", "In", "In", "P", "In", "P", "In", "P", "As", "As", "As", "In", "In", "In", "In", "P", "In", "P", "In", "P", "In", "As", "In", "In", "As", "As", "P", "In", "P", "P", "In", "In", "In", "In", "In", "Zr", "In", "In", "P", "Zr", "P", "As", "Zr", "Zr", "Zr", "Zr", "Zr", "Zr", "As", "As", "P", "As", "P", "Zr", "Zr", "Zr", "Zr", "Zr", "Zr", "Zr", "Zr", "Zr", "Zr", "Zr", "Zr", "Zr", "Zr", "Zr", "Zr", "Zr", "Zr", "Zr", "Zr", "Zr", "Zr", "Zr", "Zr"], "cartesian_positions_angstrom": [[0.222, 9.105, -16.68], [1.48, 6.096, -15.849], [-5.125, 5.902, -16.468], [2.364, 2.741, -15.801], [4.534, 6.29, -16.032], [-1.939, 5.95, -15.652], [-1.658, 2.825, -14.868], [-2.756, 9.137, -15.538], [-0.296, 7.821, -14.474], [-4.117, 7.145, -14.413], [0.556, 1.979, -13.954], [3.445, 4.576, -14.429], [0.728, 4.662, -13.598], [-4.558, 4.541, -13.818], [-1.947, 4.595, -12.81], [-5.919, 7.332, -12.536], [3.106, 6.325, -12.556], [-2.174, 7.275, -12.717], [0.828, 8.396, -12.098], [2.576, 3.748, -11.568], [-3.399, 10.053, -12.314], [-0.038, 2.908, -11.415], [0.149, 5.992, -10.848], [0.902, 0.288, -10.703], [-4.612, 5.204, -10.62], [-1.779, 8.459, -9.987], [-2.459, 2.621, -9.418], [-5.904, 9.626, -8.883], [-0.137, 4.172, -9.01], [-4.304, 11.862, -7.678], [-4.308, 5.962, -7.68], [-2.222, 7.605, -7.558], [-6.4, 7.478, -7.455], [2.074, 7.378, -7.279], [-0.166, 6.174, -7.249], [-4.248, 4.501, -5.309], [-4.248, 10.502, -5.309], [0.0, 4.501, -5.309], [-2.124, 8.954, -5.309], [-6.372, 8.954, -5.309], [-2.124, 2.953, -5.309], [-4.248, 6.048, -3.186], [-2.124, 7.501, -3.186], [0.0, 0.047, -3.186], [-6.372, 7.501, -3.186], [0.0, 6.048, -3.186], [-2.124, 1.5, -3.186], [-4.248, 4.501, -1.062], [-4.248, 10.502, -1.062], [0.0, 4.501, -1.062], [-2.124, 8.954, -1.062], [-6.372, 8.954, -1.062], [-2.124, 2.953, -1.062], [-4.248, 6.048, 1.062], [-2.124, 7.501, 1.062], [0.0, 0.047, 1.062], [-6.372, 7.501, 1.062], [0.0, 6.048, 1.062], [-2.124, 1.5, 1.062], [-4.248, 4.501, 3.186], [-4.248, 10.502, 3.186], [0.0, 4.501, 3.186], [-2.124, 8.954, 3.186], [-6.372, 8.954, 3.186], [-2.124, 2.953, 3.186], [-4.248, 6.048, 5.309], [-2.124, 7.501, 5.309], [0.0, 0.047, 5.309], [-6.372, 7.501, 5.309], [0.0, 6.048, 5.309], [-2.124, 1.5, 5.309], [-2.135, 8.929, 7.37], [-0.054, 4.53, 7.451], [-2.176, 2.978, 7.459], [-6.402, 9.016, 7.37], [-4.236, 10.513, 7.453], [-4.316, 4.545, 7.542], [-2.293, 7.332, 9.377], [-0.056, 5.896, 9.75], [-6.433, 7.674, 9.54], [-2.193, 1.424, 9.532], [4.245, 6.08, 9.589], [-4.466, 5.881, 9.933], [-6.53, 3.359, 10.899], [1.076, 3.306, 11.255], [-2.096, 1.429, 12.124], [-0.138, 5.444, 12.938], [-7.781, 5.76, 12.467], [-3.912, 6.999, 12.77], [-2.186, 4.032, 12.743], [-4.692, 4.203, 12.999], [-1.139, 7.788, 12.861], [-5.707, 8.803, 14.155], [0.18, 2.76, 14.146], [-3.132, 9.404, 14.407], [2.644, 5.563, 14.495], [-0.27, 7.626, 15.278], [-6.403, 6.317, 15.193], [-2.37, 4.74, 15.273], [-4.931, 4.195, 15.848], [-1.866, 2.037, 15.805], [0.249, 5.062, 15.672], [-3.027, 7.303, 16.128], [-8.372, 4.98, 16.428], [-5.532, 8.825, 16.952], [2.046, 5.966, 17.578], [-4.439, 5.945, 17.988], [-2.414, 9.335, 17.839], [-3.39, 2.965, 17.987], [-0.225, 3.259, 17.705], [-1.134, 6.25, 17.878], [-7.428, 6.468, 18.286], [-4.891, 2.052, 20.438], [-5.465, 5.125, 20.639], [-6.573, 8.476, 19.976], [0.744, 5.288, 20.162], [-3.572, 7.6, 20.485], [-4.438, 10.634, 20.502], [-1.291, 1.684, 20.265], [-2.247, 4.713, 20.194], [-2.264, 9.319, 22.89], [-7.538, 6.623, 22.419], [-0.016, 3.492, 22.652], [-1.717, 6.251, 22.786], [-5.368, 8.695, 22.734], [1.73, 5.95, 22.716], [-3.115, 3.141, 22.627], [-4.733, 5.746, 23.694]]}}, {"contact_face": "(0001)", "contact_strains_percent": [4.1, -2.3], "area_angstrom2": 102.0, "formula": "As27In50P28Zr65", "electron_barrier_eV": -0.14, "hole_barrier_eV": 0.89, "interface_energy_J_per_m2": -2.03, "rough_electron_barriers_at_the_semiconductors_upper_and_lower_faces_from_the_field_in_its_middle_eV": [0.02, -0.29], "depth_of_the_deepest_atom_whose_bonding_differs_from_the_bulks_angstrom": 4.2, "k_mesh": [4, 2, 1], "largest_force_eV_per_angstrom": 0.06, "relaxation_settled": true, "thickest_mixed_layer_angstrom": 4.2, "contact_atoms": 65, "contact_atoms_over_3.6_angstrom_from_the_semiconductors": 21, "structure_from_the_learned_potential": {"lattice_angstrom": [[8.496, 0.0, 0.0], [0.0, 12.002, 0.0], [-4.178, 1.102, 40.87]], "species": ["Zr", "Zr", "Zr", "Zr", "Zr", "Zr", "Zr", "Zr", "Zr", "Zr", "Zr", "P", "P", "As", "P", "As", "Zr", "Zr", "Zr", "Zr", "Zr", "Zr", "Zr", "Zr", "As", "As", "In", "As", "In", "Zr", "As", "In", "In", "Zr", "Zr", "In", "In", "P", "P", "In", "P", "P", "In", "In", "In", "As", "As", "As", "As", "In", "In", "In", "In", "In", "P", "In", "P", "In", "P", "In", "P", "As", "As", "As", "As", "In", "In", "In", "In", "In", "P", "In", "P", "In", "P", "In", "P", "As", "As", "As", "As", "In", "In", "In", "In", "In", "P", "In", "P", "In", "P", "In", "P", "In", "As", "In", "As", "In", "In", "As", "As", "P", "In", "In", "P", "P", "In", "In", "P", "In", "In", "In", "In", "In", "In", "As", "In", "As", "Zr", "P", "As", "As", "Zr", "Zr", "Zr", "Zr", "Zr", "Zr", "Zr", "Zr", "Zr", "In", "P", "As", "P", "P", "P", "Zr", "Zr", "Zr", "Zr", "Zr", "Zr", "Zr", "Zr", "Zr", "Zr", "Zr", "Zr", "Zr", "Zr", "Zr", "Zr", "Zr", "Zr", "Zr", "Zr", "Zr", "Zr", "Zr", "Zr", "Zr", "Zr", "Zr", "Zr", "Zr", "Zr", "Zr", "Zr", "Zr"], "cartesian_positions_angstrom": [[5.133, 11.597, -15.587], [4.63, 5.125, -15.378], [3.282, 2.086, -15.594], [1.604, 7.65, -15.527], [7.194, 7.101, -15.084], [7.676, 10.068, -15.398], [8.438, 1.107, -15.322], [2.182, 10.786, -15.104], [1.196, 4.32, -14.994], [4.561, 8.448, -15.102], [5.919, 2.475, -14.33], [7.229, 4.716, -14.02], [6.752, 11.899, -13.54], [2.972, 6.351, -13.601], [0.372, 8.803, -13.463], [1.782, 1.678, -13.352], [4.047, 0.125, -12.856], [3.298, 3.818, -12.649], [5.491, 6.27, -12.57], [2.925, 8.909, -12.522], [0.467, 6.211, -12.527], [0.595, 11.35, -12.458], [6.33, 9.445, -12.445], [8.149, 2.858, -12.102], [5.25, 2.292, -11.576], [1.442, 4.308, -10.671], [0.656, 8.964, -10.608], [4.67, 8.063, -10.569], [3.872, 10.779, -10.279], [2.662, 1.851, -10.22], [0.292, 0.778, -10.28], [7.283, 6.703, -10.145], [4.794, 4.728, -10.056], [2.479, 6.685, -9.905], [6.271, 0.622, -9.797], [6.733, 9.738, -9.059], [7.536, 3.721, -9.078], [2.046, 1.606, -7.554], [2.137, 7.492, -7.506], [4.052, 11.981, -7.488], [6.422, 7.594, -7.47], [6.244, 1.59, -7.466], [4.33, 6.002, -7.447], [0.021, 5.997, -7.43], [8.418, 0.077, -7.438], [0.0, 10.502, -5.309], [0.0, 4.501, -5.309], [4.248, 10.502, -5.309], [4.248, 4.501, -5.309], [6.372, 8.954, -5.309], [6.372, 2.953, -5.309], [2.124, 8.954, -5.309], [2.124, 2.953, -5.309], [0.0, 0.047, -3.186], [6.372, 7.501, -3.186], [0.0, 6.048, -3.186], [6.372, 1.5, -3.186], [4.248, 0.047, -3.186], [2.124, 7.501, -3.186], [4.248, 6.048, -3.186], [2.124, 1.5, -3.186], [0.0, 10.502, -1.062], [0.0, 4.501, -1.062], [4.248, 10.502, -1.062], [4.248, 4.501, -1.062], [6.372, 8.954, -1.062], [6.372, 2.953, -1.062], [2.124, 8.954, -1.062], [2.124, 2.953, -1.062], [0.0, 0.047, 1.062], [6.372, 7.501, 1.062], [0.0, 6.048, 1.062], [6.372, 1.5, 1.062], [4.248, 0.047, 1.062], [2.124, 7.501, 1.062], [4.248, 6.048, 1.062], [2.124, 1.5, 1.062], [0.0, 10.502, 3.186], [0.0, 4.501, 3.186], [4.248, 10.502, 3.186], [4.248, 4.501, 3.186], [6.372, 8.954, 3.186], [6.372, 2.953, 3.186], [2.124, 8.954, 3.186], [2.124, 2.953, 3.186], [0.0, 0.047, 5.309], [6.372, 7.501, 5.309], [0.0, 6.048, 5.309], [6.372, 1.5, 5.309], [4.248, 0.047, 5.309], [2.124, 7.501, 5.309], [4.248, 6.048, 5.309], [2.124, 1.5, 5.309], [2.107, 9.085, 7.234], [8.457, 10.531, 7.425], [6.393, 2.962, 7.405], [0.004, 4.482, 7.436], [6.358, 8.947, 7.464], [2.102, 2.919, 7.489], [4.24, 4.456, 7.458], [4.264, 10.563, 7.539], [1.988, 7.418, 9.116], [-0.036, 11.961, 9.613], [4.161, 6.077, 9.514], [6.368, 7.388, 9.561], [6.43, 1.581, 9.538], [8.461, 5.839, 9.684], [4.256, 0.167, 9.673], [2.057, 1.516, 9.742], [2.304, 9.276, 10.691], [7.374, 10.618, 11.917], [6.942, 2.505, 11.975], [6.576, 7.588, 12.106], [1.924, 2.389, 12.26], [3.104, 5.93, 12.146], [4.96, 11.919, 12.302], [0.247, 4.904, 12.396], [0.687, 8.662, 12.964], [2.567, 10.898, 13.019], [4.067, 8.582, 12.931], [4.963, 4.492, 13.445], [0.254, 0.435, 13.317], [4.502, 1.936, 13.947], [8.057, 6.878, 14.718], [5.237, 10.288, 14.581], [5.082, 6.893, 14.697], [2.315, 4.396, 14.757], [2.473, 8.187, 14.989], [0.171, 10.277, 15.144], [6.147, 3.983, 15.819], [1.929, 1.126, 15.347], [6.872, 0.758, 15.372], [2.882, 10.717, 15.71], [0.209, 3.051, 15.985], [3.854, 2.911, 16.381], [6.667, 8.614, 16.092], [1.437, 6.25, 16.238], [4.477, 0.444, 17.298], [0.572, 8.168, 17.695], [4.15, 9.069, 17.49], [8.614, 4.888, 17.958], [6.914, 10.534, 17.871], [3.383, 5.644, 17.67], [2.116, 2.52, 18.236], [6.21, 6.613, 17.808], [1.529, 11.296, 17.942], [7.752, 1.582, 18.103], [5.336, 3.49, 18.64], [6.443, 0.138, 20.441], [3.574, 10.874, 20.161], [0.398, 9.841, 20.426], [7.593, 3.371, 20.596], [4.034, 1.957, 20.676], [1.063, 0.987, 20.692], [8.164, 6.676, 20.384], [5.071, 5.796, 20.658], [2.255, 4.522, 20.618], [5.898, 8.78, 20.334], [2.729, 7.709, 20.21], [4.617, 0.212, 22.985], [1.69, 10.991, 22.946], [7.144, 10.226, 23.005], [5.383, 3.701, 22.947], [2.2, 2.566, 23.24], [7.539, 1.33, 22.99], [6.421, 6.83, 23.105], [3.193, 5.662, 23.744], [0.204, 4.833, 22.866], [4.022, 8.968, 22.805], [0.994, 7.88, 23.003]]}, "structure_relaxed_in_r2scan": {"lattice_angstrom": [[8.496, 0.0, 0.0], [0.0, 12.002, 0.0], [-4.216, 1.097, 40.814]], "species": ["Zr", "Zr", "Zr", "Zr", "Zr", "Zr", "Zr", "Zr", "Zr", "Zr", "Zr", "P", "P", "As", "P", "As", "Zr", "Zr", "Zr", "Zr", "Zr", "Zr", "Zr", "Zr", "As", "As", "In", "As", "In", "Zr", "As", "In", "In", "Zr", "Zr", "In", "In", "P", "P", "In", "P", "P", "In", "In", "In", "As", "As", "As", "As", "In", "In", "In", "In", "In", "P", "In", "P", "In", "P", "In", "P", "As", "As", "As", "As", "In", "In", "In", "In", "In", "P", "In", "P", "In", "P", "In", "P", "As", "As", "As", "As", "In", "In", "In", "In", "In", "P", "In", "P", "In", "P", "In", "P", "In", "As", "In", "As", "In", "In", "As", "As", "P", "In", "In", "P", "P", "In", "In", "P", "In", "In", "In", "In", "In", "In", "As", "In", "As", "Zr", "P", "As", "As", "Zr", "Zr", "Zr", "Zr", "Zr", "Zr", "Zr", "Zr", "Zr", "In", "P", "As", "P", "P", "P", "Zr", "Zr", "Zr", "Zr", "Zr", "Zr", "Zr", "Zr", "Zr", "Zr", "Zr", "Zr", "Zr", "Zr", "Zr", "Zr", "Zr", "Zr", "Zr", "Zr", "Zr", "Zr", "Zr", "Zr", "Zr", "Zr", "Zr", "Zr", "Zr", "Zr", "Zr", "Zr", "Zr"], "cartesian_positions_angstrom": [[5.193, 11.61, -15.56], [4.726, 5.084, -15.394], [3.342, 2.065, -15.561], [1.538, 7.62, -15.512], [7.162, 7.186, -14.993], [7.722, 10.097, -15.391], [8.542, 1.1, -15.3], [2.231, 10.652, -15.135], [1.218, 4.256, -14.949], [4.52, 8.429, -15.17], [5.981, 2.481, -14.262], [7.257, 4.756, -14.039], [6.799, 11.922, -13.478], [3.015, 6.304, -13.674], [0.358, 8.816, -13.453], [1.811, 1.735, -13.268], [4.066, 0.162, -12.851], [3.363, 3.826, -12.634], [5.521, 6.252, -12.544], [2.876, 8.813, -12.544], [0.528, 6.199, -12.578], [0.711, 11.318, -12.464], [6.312, 9.502, -12.413], [8.175, 2.91, -11.992], [5.237, 2.284, -11.468], [1.512, 4.368, -10.633], [0.542, 8.884, -10.61], [4.666, 8.044, -10.604], [3.659, 10.749, -10.356], [2.626, 1.826, -10.268], [0.268, 0.728, -10.297], [7.465, 6.232, -10.109], [4.695, 4.802, -10.002], [2.443, 6.784, -9.836], [6.254, 0.386, -9.884], [6.615, 9.558, -9.066], [7.291, 3.439, -9.029], [2.048, 1.614, -7.548], [2.191, 7.526, -7.42], [4.023, 11.934, -7.56], [6.448, 7.569, -7.382], [6.256, 1.53, -7.487], [4.354, 6.031, -7.425], [0.067, 6.037, -7.444], [8.434, 0.031, -7.479], [0.0, 10.502, -5.309], [0.0, 4.501, -5.309], [4.248, 10.502, -5.309], [4.248, 4.501, -5.309], [6.372, 8.954, -5.309], [6.372, 2.953, -5.309], [2.124, 8.954, -5.309], [2.124, 2.953, -5.309], [0.0, 0.047, -3.186], [6.372, 7.501, -3.186], [0.0, 6.048, -3.186], [6.372, 1.5, -3.186], [4.248, 0.047, -3.186], [2.124, 7.501, -3.186], [4.248, 6.048, -3.186], [2.124, 1.5, -3.186], [0.0, 10.502, -1.062], [0.0, 4.501, -1.062], [4.248, 10.502, -1.062], [4.248, 4.501, -1.062], [6.372, 8.954, -1.062], [6.372, 2.953, -1.062], [2.124, 8.954, -1.062], [2.124, 2.953, -1.062], [0.0, 0.047, 1.062], [6.372, 7.501, 1.062], [0.0, 6.048, 1.062], [6.372, 1.5, 1.062], [4.248, 0.047, 1.062], [2.124, 7.501, 1.062], [4.248, 6.048, 1.062], [2.124, 1.5, 1.062], [0.0, 10.502, 3.186], [0.0, 4.501, 3.186], [4.248, 10.502, 3.186], [4.248, 4.501, 3.186], [6.372, 8.954, 3.186], [6.372, 2.953, 3.186], [2.124, 8.954, 3.186], [2.124, 2.953, 3.186], [0.0, 0.047, 5.309], [6.372, 7.501, 5.309], [0.0, 6.048, 5.309], [6.372, 1.5, 5.309], [4.248, 0.047, 5.309], [2.124, 7.501, 5.309], [4.248, 6.048, 5.309], [2.124, 1.5, 5.309], [2.091, 9.084, 7.243], [8.439, 10.533, 7.404], [6.38, 2.976, 7.418], [0.004, 4.487, 7.432], [6.346, 8.939, 7.484], [2.099, 2.916, 7.512], [4.22, 4.48, 7.476], [4.253, 10.567, 7.54], [1.957, 7.433, 9.127], [-0.049, 11.956, 9.608], [4.11, 6.069, 9.594], [6.342, 7.376, 9.565], [6.423, 1.604, 9.562], [8.45, 5.833, 9.707], [4.239, 0.217, 9.671], [2.033, 1.533, 9.766], [2.222, 9.376, 10.632], [7.373, 10.578, 11.876], [6.906, 2.49, 12.039], [6.535, 7.51, 12.116], [1.943, 2.412, 12.287], [2.99, 6.027, 12.207], [4.992, 11.929, 12.325], [0.168, 4.809, 12.424], [0.698, 8.674, 12.983], [2.614, 10.873, 13.02], [4.077, 8.621, 12.945], [4.893, 4.498, 13.397], [0.28, 0.399, 13.35], [4.53, 1.937, 13.974], [8.092, 6.853, 14.644], [5.283, 10.295, 14.597], [5.07, 6.871, 14.744], [2.318, 4.399, 14.747], [2.513, 8.204, 15.04], [0.221, 10.248, 15.171], [6.224, 3.958, 15.734], [1.98, 1.136, 15.355], [6.914, 0.763, 15.368], [2.942, 10.734, 15.756], [0.286, 3.054, 16.064], [3.897, 2.919, 16.377], [6.71, 8.606, 16.081], [1.436, 6.24, 16.248], [4.511, 0.445, 17.286], [0.628, 8.186, 17.705], [4.201, 9.038, 17.468], [8.672, 4.87, 18.05], [6.948, 10.521, 17.864], [3.461, 5.711, 17.692], [2.186, 2.497, 18.284], [6.298, 6.571, 17.739], [1.541, 11.349, 17.951], [7.782, 1.57, 18.114], [5.372, 3.486, 18.615], [6.466, 0.126, 20.425], [3.571, 10.845, 20.158], [0.41, 9.825, 20.405], [7.612, 3.273, 20.619], [4.074, 1.95, 20.687], [1.092, 0.996, 20.757], [8.201, 6.761, 20.366], [5.159, 5.797, 20.604], [2.307, 4.51, 20.616], [5.875, 8.77, 20.239], [2.734, 7.673, 20.29], [4.543, 0.199, 22.932], [1.655, 10.931, 22.942], [7.097, 10.17, 22.941], [5.431, 3.769, 22.972], [2.164, 2.668, 23.3], [7.473, 1.3, 23.001], [6.451, 6.944, 23.024], [3.231, 5.72, 23.71], [0.168, 4.888, 22.772], [4.019, 9.014, 22.762], [1.003, 7.874, 22.989]]}}], "notes_on_the_results": {"notes": ["in cells 1, 2, 3 and 4 the two interfaces together are rich in the semiconductor's anions, as the search could choose among a face's endings and add atoms; a real contact with fewer to draw on could have another barrier", "at electron barriers under 0.10 eV the Fermi level is inside r²SCAN's own conduction band, whose electrons may hold the barrier up", "in all of its cells the two crystals have mixed, so the interface isn't abrupt: the barrier there is that of the mixed layer found, and not of the contact's own crystal and face, and the interface energy includes the heat of that reaction, as far as this thin cell and short search let it go", "the search could add or remove atoms at the chemical potentials given, as if from a reservoir, and the interface energy includes what that gained; had the two crystals been their only source, with pure elements left over or the alloy's proportions shifted, the same cells would give −2.10 J/m², or less if those elements reacted in turn"]}, "run_times": ["structure search with the learned potential PET-MAD, 7 runs (84 to 170 atoms): 327 to 842 s each on 16 vCPUs (AMD EPYC, Intel Xeon).", "r²SCAN relaxation in our DFT code, 4 runs (84 to 170 atoms): 127 to 302 s each on 16 vCPUs (AMD EPYC).", "r²SCAN single point in our DFT code (119 atoms): 775 s on 16 vCPUs (AMD EPYC).", "r²SCAN single point in our DFT code, 2 runs (84 to 128 atoms): 89 to 221 s each on 16 vCPUs (AMD EPYC, Intel Xeon).", "r²SCAN single point in our DFT code (170 atoms): 112 s on 60 vCPUs (Intel Xeon)."]}